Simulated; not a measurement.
{"material": "amorphous Zn₅₂Sn₄₈ oxide", "family": "amorphous oxide semiconductors", "design": {"base": "Sn", "second": "Zn", "second_percent": 52, "third": null, "third_percent": 0, "fourth": null, "fourth_percent": 0}, "nominal_atomic_percent": {"O": 59.68, "Sn": 19.35, "Zn": 20.97}, "method": "One cell of this glass, which learned potentials quenched from the melt and DFT then relaxed. One cell's values scatter about the glass's. Springs kept the hot anions from pairing. So fast a quench leaves more disorder than a real glass has, and the composition may really crystallise or unmix. VASP then calculated the cells in r²SCAN+rVV10 at one k-point, without spin. A cell counts as relaxed if no force is over 0.15 eV/Å. A learned potential proposes how the ions follow a strain or a field, and directions in which it slides are pinned. That can leave one cell's modulus a fifth too high. The moduli are Voigt's averages, an upper bound. Neighbours are counted within 1.32 times the cation's usual distance to its three nearest anions, and their means are over the cations. The mean bond length averages each kind of bond's median. The formation energy is from the elements' crystals and molecules, whose runs had their own cutoff and k-meshes, with no correction. The electrons' responses are plain r²SCAN's. ε∞ is from our DFT code, by perturbation theory on a 3×3×3 mesh, with the cells as VASP had relaxed them. The ions' part of κ is VASP's, with Born charges from a finite field at one k-point. The spectrum is VASP's, of independent electrons on a 3×3×3 mesh, with the empty bands raised by HSE06's shift. Tauc's line is fitted where α is 30,000 to 200,000 per cm, and no gap is given where it ends well below the cells' lowest transitions. The index is at 633 nm, from our DFT code's ε∞, with that spectrum's dispersion.", "check_against_measurements": {"summary": "Against measurements on dense films and bulk glasses of oxides and oxynitrides, this method's mean error, and its root-mean-square error in a change, were: density 1% low and 5% (45 cases); Young's modulus 18% low and 21% (29 cases); index 1% high and 3% (34 cases); dielectric constant κ 3% low and 37% (76 cases); Tauc gap 13% low and 23% (31 cases, and 1 with no value). Over amorphous materials of all sorts, they were 1% high and 2% for 50 bond lengths, and 1% high and 13% for 53 coordination numbers. No formation energy or thermal conductivity was compared. Those cases had ε∞ from VASP's finite field at one k-point, so the index and κ with our DFT code's ε∞ haven't been compared with measurements.", "properties": {"density": {"bar": "met", "least_change_taken_as_resolved": "12%"}, "Young's modulus": {"bar": "missed, with an error in a change of 21% (23% among films), against a bar of 11% and 64% for predicting no change", "least_change_taken_as_resolved": "26%"}, "refractive index": {"bar": "missed, with an error in a change of 4.1% among films, against a bar of 3.5% and 19% for predicting no change", "least_change_taken_as_resolved": "7%"}, "dielectric constant κ": {"bar": "missed, with an error in a change of 37% (45% among films), against a bar of 15% and 90% for predicting no change", "least_change_taken_as_resolved": "57%"}, "mean bond length": {"bar": "missed, with an error in a change of 2.7% among films, against a bar of 2% and 22% for predicting no change", "least_change_taken_as_resolved": "4%"}, "mean coordination number": {"bar": "missed, with an error in a change of 13% (15% among films), against a bar of 10% and 69% for predicting no change", "least_change_taken_as_resolved": "17%"}}}, "atoms_in_the_cell": {"O": 59, "Sn": 19, "Zn": 21}, "density_g_per_cm3": 6.266, "youngs_modulus_gpa": 116.241, "mean_coordination": 5.125, "mean_bond_length_angstrom": 2.041, "formation_energy_ev_per_atom": -1.675, "static_dielectric_constant": 14.197, "refractive_index": 2.138, "bulk_modulus_gpa": 112.877, "shear_modulus_gpa": 43.753, "electronic_dielectric_constant": 4.323, "hse06_gap_between_levels_at_gamma_ev": 2.338, "failures": [], "structure_from_the_learned_potential": {"cubic_cell_side_angstrom": 10.673, "positions_angstrom": {"O": [[9.858, 8.452, 8.55], [6.581, 5.081, 8.866], [0.493, 7.676, 0.129], [6.826, 1.737, 2.328], [1.91, 2.73, 0.894], [4.261, 8.875, 2.879], [5.994, 5.661, 3.488], [9.816, 9.059, 4.841], [6.456, 2.386, 7.389], [4.131, 4.331, 7.136], [3.788, 0.814, 7.379], [8.806, 7.887, 2.183], [0.002, 5.24, 1.508], [9.857, 2.819, 1.676], [3.783, 8.78, 10.631], [2.505, 4.438, 3.086], [9.622, 2.867, 6.982], [5.632, 2.222, 10.091], [0.307, 3.737, 4.362], [8.889, 0.24, 7.598], [1.444, 4.567, 6.395], [3.576, 8.896, 6.136], [7.489, 1.053, 5.322], [10.175, 6.19, 3.949], [1.857, 6.546, 8.538], [4.889, 0.287, 4.824], [3.236, 6.139, 0.853], [3.589, 3.84, 9.616], [2.011, 9.936, 4.206], [3.324, 0.727, 10.181], [4.82, 3.818, 1.665], [8.163, 3.257, 4.046], [7.256, 9.947, 3.25], [1.725, 7.255, 2.922], [8.835, 5.944, 10.142], [1.528, 2.561, 7.972], [9.551, 0.25, 2.145], [1.202, 10.282, 1.565], [2.437, 2.079, 5.008], [8.242, 10.188, 10.288], [5.494, 6.731, 6.602], [3.862, 1.213, 2.23], [10.201, 1.141, 4.641], [6.444, 7.422, 1.089], [7.898, 4.686, 1.745], [1.849, 9.374, 8.741], [9.386, 6.224, 7.164], [7.041, 7.657, 8.876], [3.571, 6.21, 4.558], [7.095, 4.778, 6.062], [0.398, 4.656, 9.508], [5.979, 10.038, 8.116], [8.502, 2.621, 9.991], [1.412, 7.308, 5.641], [0.305, 0.799, 9.797], [5.903, 10.375, 0.888], [7.494, 8.418, 6.473], [1.145, 0.427, 6.68], [5.146, 3.369, 4.435]], "Sn": [[6.457, 3.693, 2.846], [7.352, 6.359, 7.357], [5.085, 5.136, 5.463], [8.451, 1.184, 3.515], [5.369, 3.556, 8.576], [1.44, 5.431, 4.543], [2.098, 0.698, 8.547], [2.999, 0.278, 5.616], [7.871, 2.904, 6.072], [7.978, 9.378, 8.447], [2.179, 4.457, 8.25], [3.902, 2.424, 0.492], [10.382, 6.546, 9.003], [5.405, 0.015, 2.862], [9.36, 4.176, 0.226], [10.615, 7.161, 2.067], [0.698, 2.565, 5.928], [2.903, 8.155, 4.296], [0.369, 1.354, 1.097]], "Zn": [[3.418, 2.762, 3.547], [10.034, 10.461, 6.168], [7.451, 6.533, 2.492], [0.162, 9.469, 9.915], [9.523, 1.724, 8.653], [3.007, 10.102, 1.162], [1.856, 4.699, 1.19], [4.076, 5.515, 2.529], [5.383, 8.621, 6.873], [4.597, 7.683, 1.286], [10.068, 7.298, 5.632], [7.233, 1.245, 0.14], [4.953, 10.145, 9.79], [5.766, 0.745, 6.615], [2.097, 8.122, 7.307], [2.44, 7.444, 10.26], [7.63, 9.183, 1.185], [9.647, 4.307, 3.158], [0.239, 10.165, 3.476], [7.869, 9.108, 4.789], [6.899, 6.333, 10.307]]}}, "structure_relaxed_by_dft": {"cubic_cell_side_angstrom": 10.661, "positions_angstrom": {"O": [[9.847, 8.444, 8.537], [6.58, 5.066, 8.863], [0.49, 7.659, 0.122], [6.814, 1.736, 2.323], [1.903, 2.717, 0.904], [4.254, 8.873, 2.871], [5.982, 5.657, 3.491], [9.812, 9.053, 4.832], [6.457, 2.388, 7.382], [4.131, 4.317, 7.13], [3.793, 0.817, 7.382], [8.796, 7.885, 2.203], [10.653, 5.237, 1.51], [9.841, 2.809, 1.678], [3.787, 8.779, 10.603], [2.491, 4.443, 3.076], [9.613, 2.865, 6.977], [5.627, 2.208, 10.083], [0.301, 3.733, 4.365], [8.87, 0.24, 7.585], [1.453, 4.567, 6.389], [3.57, 8.893, 6.125], [7.478, 1.059, 5.309], [10.17, 6.187, 3.945], [1.861, 6.534, 8.524], [4.887, 0.296, 4.815], [3.248, 6.133, 0.835], [3.581, 3.831, 9.61], [2.022, 9.939, 4.187], [3.312, 0.727, 10.168], [4.811, 3.809, 1.66], [8.149, 3.26, 4.037], [7.246, 9.934, 3.243], [1.732, 7.262, 2.9], [8.826, 5.937, 10.125], [1.52, 2.559, 7.965], [9.531, 0.245, 2.138], [1.19, 10.242, 1.545], [2.439, 2.086, 5.008], [8.247, 10.171, 10.28], [5.479, 6.721, 6.606], [3.852, 1.207, 2.225], [10.191, 1.14, 4.637], [6.44, 7.409, 1.102], [7.873, 4.686, 1.729], [1.843, 9.357, 8.734], [9.382, 6.198, 7.165], [7.028, 7.648, 8.873], [3.56, 6.207, 4.556], [7.09, 4.782, 6.05], [0.405, 4.64, 9.51], [5.981, 10.027, 8.098], [8.48, 2.623, 9.981], [1.405, 7.309, 5.626], [0.301, 0.804, 9.786], [5.894, 10.359, 0.885], [7.512, 8.377, 6.459], [1.148, 0.422, 6.668], [5.145, 3.36, 4.433]], "Sn": [[6.447, 3.691, 2.839], [7.346, 6.353, 7.354], [5.072, 5.131, 5.458], [8.444, 1.191, 3.508], [5.365, 3.545, 8.575], [1.438, 5.428, 4.543], [2.091, 0.695, 8.537], [3.006, 0.285, 5.612], [7.864, 2.909, 6.063], [7.971, 9.364, 8.437], [2.176, 4.45, 8.245], [3.894, 2.416, 0.491], [10.376, 6.539, 8.996], [5.401, 0.019, 2.858], [9.344, 4.171, 0.23], [10.604, 7.161, 2.064], [0.697, 2.561, 5.921], [2.9, 8.151, 4.285], [0.366, 1.343, 1.098]], "Zn": [[3.403, 2.766, 3.529], [10.03, 10.436, 6.171], [7.441, 6.533, 2.515], [0.153, 9.46, 9.919], [9.505, 1.723, 8.645], [3.011, 10.086, 1.172], [1.844, 4.691, 1.171], [4.067, 5.517, 2.517], [5.357, 8.602, 6.889], [4.6, 7.689, 1.275], [10.045, 7.29, 5.633], [7.233, 1.234, 0.145], [4.95, 10.158, 9.766], [5.785, 0.738, 6.595], [2.08, 8.119, 7.29], [2.446, 7.452, 10.233], [7.629, 9.17, 1.195], [9.63, 4.312, 3.162], [0.242, 10.153, 3.478], [7.864, 9.077, 4.768], [6.892, 6.321, 10.31]]}}, "run_times": ["r²SCAN response to a field in our DFT code, 4 runs (99 to 102 atoms): 26 to 38 s each on one H100."]}